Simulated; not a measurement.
{"series": "Wet etching by H₃PO₄, with 3 further water molecules: M(OH)₂ with two M′H₃ groups, one of which leaves", "what_changes": "the elements M and M′", "about": "These values are gathered from the members' own records, and the series may have further members that aren't given here. A pair of members is compared in the methods that have both. The methods disagree on it if two put it in opposite orders, each by more than any stated margin, and it's otherwise too close to tell if one is within that margin. Signs are counted likewise. A percentage is null where the mean size is within the margin. Agreement between methods doesn't show that they're right.", "quantities": [{"quantity": "the free-energy barrier at 25 °C, in kJ/mol, as the largest rise from the separate reactants, their complex or an intermediate", "methods_and_checks": ["Each cluster is a free molecule, whose name gives the bond that breaks after a dash, or as atoms 1 and 2 of its SMILES, and one step's rate isn't a film's etch rate. The functionals' values are def2-TZVPD single points by PySCF 2.15.1, in SMD water unless another continuum is named, on B3LYP-D4's structures, which a learned potential proposed, and with B3LYP-D4's vibrations. Any CCSD(T) is Psi4 1.11's DLPNO, with MP2's correction to the basis limit and ωB97M-V's solvation. The separate reactants are the cluster alone, and the etchant with its waters, each at 1 mol/L but for water, which is pure. Every method's barrier is along the path whose top is the lowest found by ωB97M-V, though it may start from a minimum beside that path, and every method's highest free energy is on that same path, which needn't be the lowest by the other methods. These calculations missed their check against measurements. ωB97M-V's barriers are 13 kJ/mol (17%) off on average for molecules in water, and order 49 of 53 clearly different pairs rightly, but its differences are about as far off as the measured ones are large. Against films' etch rates it's 27 kJ/mol (30%) off for Si, Ge and their compounds, and 44 (54%) too low for metals' oxides. It orders only 24 of 35 clear pairs of films rightly, and wrongly makes nitride faster than silica in dilute HF, and Ge slower than Si in H₂O₂."], "members": [{"member": "Si(SiH₃)(OH)₂–SiH₃", "note": "Direct.", "ωB97M-V": 92.1, "PBE0-D3(BJ)": 89.5, "r²SCAN-D4": 86.2, "LC-ωPBE-D3(BJ)": 106.9, "ωB97M-V in C-PCM": 95.9}, {"member": "Si(GeH₃)(OH)₂–GeH₃", "note": "Associative.", "ωB97M-V": 79.7, "PBE0-D3(BJ)": 74.7, "r²SCAN-D4": 71.7, "LC-ωPBE-D3(BJ)": 94.4, "ωB97M-V in C-PCM": 76.4}, {"member": "Ge(SiH₃)(OH)₂–SiH₃", "note": "Direct.", "ωB97M-V": 158.8, "PBE0-D3(BJ)": 149.5, "r²SCAN-D4": 146.5, "LC-ωPBE-D3(BJ)": 169.0, "ωB97M-V in C-PCM": 167.2}, {"member": "Ge(GeH₃)(OH)₂–GeH₃", "note": "Associative.", "ωB97M-V": 143.1, "PBE0-D3(BJ)": 133.8, "r²SCAN-D4": 129.5, "LC-ωPBE-D3(BJ)": 156.0, "ωB97M-V in C-PCM": 143.9}], "agreement": {"margin": 4.0, "all methods": {"on_each_member's_sign": {"agree": 4, "disagree": 0}, "on_each_pair's_order": {"agree": 6, "disagree": 0}}, "PBE0-D3(BJ) against ωB97M-V": {"on_each_member's_sign": {"agree": 4, "disagree": 0}, "on_each_pair's_order": {"agree": 6, "disagree": 0}, "mean_difference": -6.55, "mean_absolute_difference_as_percent_of_the_mean_size": 5.5, "mean_absolute_difference_in_changes_between_members_as_percent_of_their_mean_size": 8.5}, "r²SCAN-D4 against ωB97M-V": {"on_each_member's_sign": {"agree": 4, "disagree": 0}, "on_each_pair's_order": {"agree": 6, "disagree": 0}, "mean_difference": -9.95, "mean_absolute_difference_as_percent_of_the_mean_size": 8.4, "mean_absolute_difference_in_changes_between_members_as_percent_of_their_mean_size": 9.5}, "LC-ωPBE-D3(BJ) against ωB97M-V": {"on_each_member's_sign": {"agree": 4, "disagree": 0}, "on_each_pair's_order": {"agree": 6, "disagree": 0}, "mean_difference": 13.2, "mean_absolute_difference_as_percent_of_the_mean_size": 11.1, "mean_absolute_difference_in_changes_between_members_as_percent_of_their_mean_size": 5.4}, "ωB97M-V in C-PCM against ωB97M-V": {"on_each_member's_sign": {"agree": 4, "disagree": 0}, "on_each_pair's_order": {"agree": 6, "disagree": 0}, "mean_difference": 2.43, "mean_absolute_difference_as_percent_of_the_mean_size": 3.4, "mean_absolute_difference_in_changes_between_members_as_percent_of_their_mean_size": 13.2}}}, {"quantity": "the path's highest free energy above the separate reactants at 25 °C, in kJ/mol", "methods_and_checks": ["Each cluster is a free molecule, whose name gives the bond that breaks after a dash, or as atoms 1 and 2 of its SMILES, and one step's rate isn't a film's etch rate. The functionals' values are def2-TZVPD single points by PySCF 2.15.1, in SMD water unless another continuum is named, on B3LYP-D4's structures, which a learned potential proposed, and with B3LYP-D4's vibrations. Any CCSD(T) is Psi4 1.11's DLPNO, with MP2's correction to the basis limit and ωB97M-V's solvation. The separate reactants are the cluster alone, and the etchant with its waters, each at 1 mol/L but for water, which is pure. Every method's barrier is along the path whose top is the lowest found by ωB97M-V, though it may start from a minimum beside that path, and every method's highest free energy is on that same path, which needn't be the lowest by the other methods. These calculations missed their check against measurements. ωB97M-V's barriers are 13 kJ/mol (17%) off on average for molecules in water, and order 49 of 53 clearly different pairs rightly, but its differences are about as far off as the measured ones are large. Against films' etch rates it's 27 kJ/mol (30%) off for Si, Ge and their compounds, and 44 (54%) too low for metals' oxides. It orders only 24 of 35 clear pairs of films rightly, and wrongly makes nitride faster than silica in dilute HF, and Ge slower than Si in H₂O₂."], "members": [{"member": "Si(SiH₃)(OH)₂–SiH₃", "ωB97M-V": 92.1, "PBE0-D3(BJ)": 89.5, "r²SCAN-D4": 86.2, "LC-ωPBE-D3(BJ)": 106.9, "ωB97M-V in C-PCM": 95.9}, {"member": "Si(GeH₃)(OH)₂–GeH₃", "ωB97M-V": 79.7, "PBE0-D3(BJ)": 74.7, "r²SCAN-D4": 71.7, "LC-ωPBE-D3(BJ)": 94.4, "ωB97M-V in C-PCM": 76.4}, {"member": "Ge(SiH₃)(OH)₂–SiH₃", "ωB97M-V": 158.8, "PBE0-D3(BJ)": 149.5, "r²SCAN-D4": 146.5, "LC-ωPBE-D3(BJ)": 169.0, "ωB97M-V in C-PCM": 167.2}, {"member": "Ge(GeH₃)(OH)₂–GeH₃", "ωB97M-V": 143.1, "PBE0-D3(BJ)": 133.8, "r²SCAN-D4": 129.5, "LC-ωPBE-D3(BJ)": 156.0, "ωB97M-V in C-PCM": 143.9}], "agreement": {"margin": 4.0, "all methods": {"on_each_member's_sign": {"agree": 4, "disagree": 0}, "on_each_pair's_order": {"agree": 6, "disagree": 0}}, "PBE0-D3(BJ) against ωB97M-V": {"on_each_member's_sign": {"agree": 4, "disagree": 0}, "on_each_pair's_order": {"agree": 6, "disagree": 0}, "mean_difference": -6.55, "mean_absolute_difference_as_percent_of_the_mean_size": 5.5, "mean_absolute_difference_in_changes_between_members_as_percent_of_their_mean_size": 8.5}, "r²SCAN-D4 against ωB97M-V": {"on_each_member's_sign": {"agree": 4, "disagree": 0}, "on_each_pair's_order": {"agree": 6, "disagree": 0}, "mean_difference": -9.95, "mean_absolute_difference_as_percent_of_the_mean_size": 8.4, "mean_absolute_difference_in_changes_between_members_as_percent_of_their_mean_size": 9.5}, "LC-ωPBE-D3(BJ) against ωB97M-V": {"on_each_member's_sign": {"agree": 4, "disagree": 0}, "on_each_pair's_order": {"agree": 6, "disagree": 0}, "mean_difference": 13.2, "mean_absolute_difference_as_percent_of_the_mean_size": 11.1, "mean_absolute_difference_in_changes_between_members_as_percent_of_their_mean_size": 5.4}, "ωB97M-V in C-PCM against ωB97M-V": {"on_each_member's_sign": {"agree": 4, "disagree": 0}, "on_each_pair's_order": {"agree": 6, "disagree": 0}, "mean_difference": 2.43, "mean_absolute_difference_as_percent_of_the_mean_size": 3.4, "mean_absolute_difference_in_changes_between_members_as_percent_of_their_mean_size": 13.2}}}, {"quantity": "the free energy of the whole reaction with the neutral reagent, between separate molecules with no explicit water at 25 °C, in kJ/mol", "methods_and_checks": ["Each cluster is a free molecule, whose name gives the bond that breaks after a dash, or as atoms 1 and 2 of its SMILES, and one step's rate isn't a film's etch rate. The functionals' values are def2-TZVPD single points by PySCF 2.15.1, in SMD water unless another continuum is named, on B3LYP-D4's structures, which a learned potential proposed, and with B3LYP-D4's vibrations. Any CCSD(T) is Psi4 1.11's DLPNO, with MP2's correction to the basis limit and ωB97M-V's solvation. The separate reactants are the cluster alone, and the etchant with its waters, each at 1 mol/L but for water, which is pure.", "Against eight measured equilibria, ωB97M-V's net reactions are 28 kJ/mol (109%) too favourable for the four in which HF replaces a borate's OH, and 6 (47%) off on average for the rest."], "members": [{"member": "Si(SiH₃)(OH)₂–SiH₃", "ωB97M-V": -124.8, "PBE0-D3(BJ)": -104.0, "r²SCAN-D4": -116.9, "LC-ωPBE-D3(BJ)": -112.7, "CCSD(T)": -121.8, "ωB97M-V in C-PCM": -130.5}, {"member": "Si(GeH₃)(OH)₂–GeH₃", "ωB97M-V": -107.0, "PBE0-D3(BJ)": -91.0, "r²SCAN-D4": -101.9, "LC-ωPBE-D3(BJ)": -100.4, "CCSD(T)": -104.2, "ωB97M-V in C-PCM": -111.5}, {"member": "Ge(SiH₃)(OH)₂–SiH₃", "ωB97M-V": -51.5, "PBE0-D3(BJ)": -36.5, "r²SCAN-D4": -46.9, "LC-ωPBE-D3(BJ)": -43.4, "CCSD(T)": -46.5, "ωB97M-V in C-PCM": -52.2}, {"member": "Ge(GeH₃)(OH)₂–GeH₃", "ωB97M-V": -34.8, "PBE0-D3(BJ)": -23.5, "r²SCAN-D4": -32.6, "LC-ωPBE-D3(BJ)": -31.3, "CCSD(T)": -29.9, "ωB97M-V in C-PCM": -33.0}], "agreement": {"margin": 4.0, "all methods": {"on_each_member's_sign": {"agree": 4, "disagree": 0}, "on_each_pair's_order": {"agree": 6, "disagree": 0}}, "PBE0-D3(BJ) against ωB97M-V": {"on_each_member's_sign": {"agree": 4, "disagree": 0}, "on_each_pair's_order": {"agree": 6, "disagree": 0}, "mean_difference": 15.8, "mean_absolute_difference_as_percent_of_the_mean_size": 19.8, "mean_absolute_difference_in_changes_between_members_as_percent_of_their_mean_size": 9.1}, "r²SCAN-D4 against ωB97M-V": {"on_each_member's_sign": {"agree": 4, "disagree": 0}, "on_each_pair's_order": {"agree": 6, "disagree": 0}, "mean_difference": 4.95, "mean_absolute_difference_as_percent_of_the_mean_size": 6.2, "mean_absolute_difference_in_changes_between_members_as_percent_of_their_mean_size": 5.4}, "LC-ωPBE-D3(BJ) against ωB97M-V": {"on_each_member's_sign": {"agree": 4, "disagree": 0}, "on_each_pair's_order": {"agree": 6, "disagree": 0}, "mean_difference": 7.57, "mean_absolute_difference_as_percent_of_the_mean_size": 9.5, "mean_absolute_difference_in_changes_between_members_as_percent_of_their_mean_size": 8.4}, "CCSD(T) against ωB97M-V": {"on_each_member's_sign": {"agree": 4, "disagree": 0}, "on_each_pair's_order": {"agree": 6, "disagree": 0}, "mean_difference": 3.92, "mean_absolute_difference_as_percent_of_the_mean_size": 4.9, "mean_absolute_difference_in_changes_between_members_as_percent_of_their_mean_size": 2.6}, "ωB97M-V in C-PCM against ωB97M-V": {"on_each_member's_sign": {"agree": 4, "disagree": 0}, "on_each_pair's_order": {"agree": 6, "disagree": 0}, "mean_difference": -2.28, "mean_absolute_difference_as_percent_of_the_mean_size": 4.0, "mean_absolute_difference_in_changes_between_members_as_percent_of_their_mean_size": 8.1}}}]}